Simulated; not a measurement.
{"formula": "CrMnSb2", "space_group": "P-3m1", "property": "orbital make-up of the electronic states", "method": {"name": "r²SCAN, with Löwdin's projections of the states", "program": "our DFT code", "known_error": "In our tests on 61 crystals, our DFT code and VASP agreed within 0.05 eV on a centre and 1 point on a share nine times in ten, but another choice of orbitals often changes a share by 10 to 60% of itself, and typically moves a centre by 0.1 eV, or by 0.3 for an early metal's d and 0.7 for a metal's p."}, "notes": ["Our DFT code projects the states on free atoms' orbitals, made orthogonal by Löwdin's method, and our own script averages over energy, so counts and shares are approximate.", "A shell's centre is the mean energy of the middle 80% of its filled states, over all its element's atoms, and its marks are the means around their 10% and 90% points. Its count includes its share of the bonds, so a formally empty shell has one too.", "Energies are from the Fermi level, and states are counted down to −12 eV, or −17 for Cr 3d, Sb 5s and Sb 5p. A shell may have gaps between its marks, so its centre is a mean and needn't be a level. Weight in a distant band can pull a mark far out, and the centre too.", "Densities of states are of both spins, and are converged to about 5%, except beside narrow peaks and in dips. Those at the Fermi level are averaged over about 0.1 eV, so beside a steep edge they take in its tail.", "The rest of the states lies in shells that aren't named, such as most elements' outer s, or in no orbital, as between the atoms. Most metals' empty p shells aren't projected on, so their neighbours' counts and shares take in part of that weight.", "These states are calculated without spin–orbit coupling, which would split Sb 5p.", "The remaining notes are on the crystal's structure and ground state.", "r²SCAN puts the magnetic metals Cr, Fe and Co too low in energy beside many of their compounds, so one that has been made can seem unstable, most of all where that element is among its competing phases.", "r²SCAN can give a metal moments that are too large, or that the real one lacks, and can choose the wrong order."], "structure": {"cell": {"a": 4.064, "c": 6.058}, "sites": [["Cr", "1a", 0, 0, 0], ["Mn", "1b", 0, 0, 0.5], ["Sb", "2d", "1/3", "2/3", 0.2463]], "relaxed_in": "r²SCAN", "starting_structure": "a calculated one from the Materials Project"}, "values": {"filled_shells": {"Cr 3d": {"electrons_per_atom": 5.0, "centre_eV": -2.04, "lower_mark_eV": -4.1, "upper_mark_eV": -0.9}, "Mn 3d": {"electrons_per_atom": 5.5, "centre_eV": -3.41, "lower_mark_eV": -4.5, "upper_mark_eV": -1.6}, "Sb 5s": {"electrons_per_atom": 1.7, "centre_eV": -9.63, "lower_mark_eV": -10.8, "upper_mark_eV": -5.9}, "Sb 5p": {"electrons_per_atom": 3.8, "centre_eV": -3.02, "lower_mark_eV": -5.1, "upper_mark_eV": -1.0}}, "states_at_the_fermi_level_per_eV_per_atom": 0.36, "mean_states_per_eV_per_atom_in_ranges_from_the_fermi_level": {"−1.5 to 0 eV": 0.57, "−0.3 to 0 eV": 0.33, "0 to 0.3 eV": 0.34, "0 to 1.5 eV": 0.53}, "shares_at_the_fermi_level_percent": {"Sb 5p": 45, "Cr 3d": 25, "Mn 3d": 16, "Sb 5s": 7, "the rest": 7}, "states_at_the_fermi_level_per_eV_per_atom_of_its_element": {"Cr 3d": 0.36, "Mn 3d": 0.22, "Sb 5s": 0.049, "Sb 5p": 0.32}}, "ground_state": {"method": "r²SCAN", "program": "our DFT code", "energy_above_hull_meV_per_atom": 5, "magnetic_order": "ferromagnetic"}, "notes_on_the_results": {"notes": ["Within 1.5 eV of the Fermi level the density of states, per eV and atom and averaged over about 0.1 eV, is highest (1.32) at the lower end of that range. Within 1.5 eV of the Fermi level it is lowest (0.30) at −0.45 eV."]}, "run_times": {"this_property": ["Our DFT code, r²SCAN single point with density of states (4 atoms, 600 k-points, 3,971-point k-mesh for the density of states, spin-polarised): 12 s on 16 vCPUs (AMD EPYC)."]}}